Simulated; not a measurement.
{"formula": "BaPdSi3", "space_group": "I4mm", "property": "surface energy and work function", "of": {"face": "(0 0 1)", "terminations": ["Ba, with Si at 1.17 Å beneath it as cut", "Pd, with 2 Si at 1.11 Å beneath it as cut"]}, "method": {"name": "r²SCAN on a slab", "program": "dft", "known_error": "In our r²SCAN tests, work functions were 0.2 eV too low on average and up to 0.7 (37 faces of 16 crystals), and five elements' mean surface energies within 21% of measurement; compounds' are untested."}, "notes": ["The surface stress is rough: in our test on one face of a metal, it went from 0.8 to 1.9 N/m with the mesh and the thickness.", "The cut breaks 20.6 Ba–Pd (3.46 Å), 20.6 Ba–Si (3.42 Å) and 5.1 Pd–Si (2.68 Å) bonds per nm², for the two new faces together.", "The slab's two sides differ, so its energy and stress are their means, and any pair of numbers is in the order of the terminations.", "The slab is bare and stoichiometric. A learned potential (PET-OMat) chose its cut and starting positions, from which r²SCAN relaxed it, with its middle held. A reconstruction may have been missed, and no other thickness was tried."], "structure": {"cell": {"a": 4.408, "c": 10.272}, "sites": [["Ba", "2a", 0, 0, 0], ["Pd", "2a", 0, 0, 0.3532], ["Si", "2a", 0, 0, 0.6144], ["Si", "4b", 0, 0.5, 0.2455]], "relaxed_in": "r²SCAN", "starting_structure": "a calculated one from the Materials Project", "slab": {"atoms": 15, "thickness_A": 15.4, "surface_cell": {"a": 4.41, "b": 4.41, "gamma": 90.0}}}, "values": {"mean_surface_energy_J_per_m2": 0.94, "work_function_eV": [2.06, 4.69], "mean_tensile_surface_stress_averaged_over_directions_N_per_m": 0.8, "outer_atoms_move_out_from_slab_middle_A": [{"Ba": -0.07}, {"Pd": -0.11}]}, "ground_state": {"method": "r²SCAN", "program": "dft", "energy_above_hull_meV_per_atom": 28, "magnetic_order": "none"}, "notes_on_the_results": {"notes": ["Another cut of this face gives 0.92 J/m², as the mean of its two sides."]}, "run_times": {"this_property": ["The learned potential PET-OMat, first guess at the structure, which DFT may not use (5 atoms): 9 s on 4 vCPUs (AMD EPYC).", "The learned potential PET-OMat, screening and relaxations of candidate slabs, 4 runs (at most 112 atoms): from 20 s (1 face) to 1.9 min (12 faces) on 16 vCPUs (Intel Xeon), summing to 3.3 min.", "r²SCAN relaxation in a fixed cell, 5 runs (cell with vacuum): from 15 s (15 atoms, 81 k-points, 4 steps) to 86 s (40 atoms, 30 k-points, 5 steps) on 16 vCPUs (AMD EPYC), summing to 3.9 min.", "r²SCAN single point, 6 runs: from 30 s (10 atoms, 1,053 k-points) to 80 s (40 atoms, 63 k-points, cell with vacuum) on 16 vCPUs (AMD EPYC), summing to 4.5 min.", "r²SCAN single point, 4 runs: from 19 s (5 atoms, 13×13×13 k-mesh) to 80 s (5 atoms, 2,704 k-points) on 4 vCPUs (AMD EPYC), summing to 3.6 min.", "Together these used 3.4 vCPU-hours.", "These runs were for 5 cuts of its faces together."]}}